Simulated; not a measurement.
{"formula": "Ni2InO4", "space_group": "Fd-3m", "property": "optical response and colour of a metal", "method": {"name": "r²SCAN+U (U = 2.4 eV on Ni)", "program": "dft", "known_error": "In our tests on 21 metals, its reflectance near 633 nm missed the measured one by 4 percentage points in the median, but by 19 to 28 in copper, TiN and AuAl₂, and in an earlier test by 38 in VN."}, "notes": ["The spectrum is that of independent particles, without local fields or spin–orbit coupling. The free electrons' damping isn't calculated, but taken as 0.1 eV. The transitions between bands are smeared by 0.1 eV, and their lifetimes, which would smooth peaks and dips, are left out.", "A reflectance is a flat surface's at normal incidence, and the colour is that of its mirror reflection in daylight. They and ε are means over polarisations. The film is free-standing and has that mean ε, and the sunlight is AM1.5G. The sphere is far smaller than the wavelength, and a value for a range is a mean over photon energy. The dip is the lowest clear local minimum from 390 to 750 nm, and its place is only rough.", "These are the figures of the magnetic order that is given, and can change much with that order. The plasma energy and colour can be far off if the moments are false.", "The lowest plasmon is taken as the first energy at which ε₁ rises through zero with an ε₂ under 2, or under 5 if that zero is sharp. The strongest peak of energy loss can lie far higher.", "The remaining notes are on the crystal's structure and ground state.", "r²SCAN+U can choose the wrong magnetic order, or give one to a crystal that really has none."], "caution": "The crystal's structure or ground state is in some doubt; see the notes after the results.", "values": {"unscreened_plasma_energy_of_free_electrons_eV": 1.78, "lowest_plasmon_eV": 1.21, "interband_onset_eV": null, "width_of_clear_window_above_plasmon_eV": 0.16, "reflectance_percent": {"450 nm": 10, "550 nm": 7, "633 nm": 33, "650 nm": 51}, "permittivity_at_633_nm": {"ε1": -0.64, "ε2": 1.1}, "dip_in_reflectance": {"wavelength_nm": 600, "reflectance_percent": 5}, "interband_ε2": {"0.5 eV": 23, "0.75 eV": 8.1, "1 eV": 2.8, "1.25 eV": 0.72, "1.5 eV": 2.6, "2 eV": 0.95, "3 eV": 0.51, "5 eV": 3.7}, "plasmonic_quality_−ε1/ε2_at_633_nm": 0.56, "colour_CIELAB": {"L*": 37, "a*": 17, "b*": -1, "C*": 17}, "sunlight_absorbed_by_an_opaque_piece_percent": 71, "daylight_through_a_10_nm_film_percent": 86, "absorption_of_a_small_sphere_in_water_um2_per_um3": {"400 to 700 nm": 15, "700 to 1350 nm": 15}, "mean_interband_ε2_from_800_to_2500_nm": 5.6}, "structure": {"origin_choice": 2, "cell": {"a": 8.528}, "sites": [["Ni", "16c", 0, 0, 0], ["In", "8b", 0.375, 0.375, 0.375], ["O", "32e", 0.2357, 0.2357, 0.2357]], "relaxed_in": "r²SCAN+U (U = 2.4 eV on Ni)", "starting_structure": "a calculated one from the Open Quantum Materials Database"}, "ground_state": {"method": "r²SCAN+U", "program": "dft", "energy_above_hull_meV_per_atom": 63, "magnetic_order": "ferromagnetic"}, "notes_on_the_results": {"notes": ["The DFT code chose how many empty bands to sum for the spectrum, and its ε₁ includes the higher ones' part at each photon energy. The spectrum's run starts from the saved density of an earlier SCF, which was checked to have the ground state's energy and moments. That SCF may have taken several tries, with other starts or solvers. Those count in the run's time, but not in its input, iterations or warnings.", "With the transitions between bands, the lowest plasmon lies at 1.21 eV, where the mean ε₁ rises through zero and ε₂, with the free electrons' part, is 0.92.", "Up to 8 eV, the mean ε₂ of the transitions between bands has local peaks of 10 at 1.7 eV, 2.2 at 2.6 eV, 5.2 at 5.2 eV and 4.1 at 6.5 eV. It is already over 1 at 0.3 eV, the lowest energy that is looked at, so no onset is given. But it falls under 1 higher up. Counting only energies below 5 eV, it stays there longest from 2.90 eV, and that stretch ends at 3.37 eV. It stays under 1 from the plasmon up to 1.37 eV, which is a clear window of 0.16 eV.", "Between 0.5 and 5 eV, a small sphere of it in water absorbs with its most prominent peak at 1.08 eV, where its cross-section for each volume is 71 μm² per μm³ and ε is −3.3 + 1.6i. The sphere's plasmon needs ε₁ near −3.5 and a small ε₂.", "The remaining notes are on the crystal's structure and ground state.", "The crystal comes out as a metal with its U, which suits insulators: a U favours moments, and an order of charges or orbitals that would open a gap can be missed."]}, "run_times": {"this_property": ["r²SCAN+U single point with independent-particle optics (14 atoms, 8×8×8 k-mesh, k·p interpolation between the k-points, spin-polarised): 23 min on 16 vCPUs (Intel Xeon)."]}}